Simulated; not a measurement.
{"formula": "FeSi0.5Ti0.5", "space_group": "Pm-3m", "property": "random alloy", "of": {"alloy": "FeSi1-xTix", "x": 0.5}, "method": {"name": "r²SCAN on a special quasirandom cell of 60 atoms, at 0 K and without the entropy of mixing; the gap is HSE06's without spin–orbit coupling, from that cell's highest filled level to its lowest empty one", "program": "The DFT code, and icet 4.0 for the arrangement", "known_error": "In our tests on eight compounds of Cr, Fe, Co or Ni without moments, HSE06's gap was always wider than the measured one, by 0.5 to 2.3 eV, about as much as it lay above plain r²SCAN's."}, "notes": ["The gap is that of one small arrangement, whose outermost levels may lie on a few atoms, so it can differ in a larger cell.", "Neither end member was found to have moments, and the cell was calculated without spin.", "The distances are means over each shared site's 8 nearest atoms.", "r²SCAN puts the magnetic metals Cr, Fe and Co too low in energy beside many of their compounds, so one that has been made can seem unstable, most of all where that element is among its competing phases. In our tests, the formation energies of CoSb, Co₂P, Zr₂Co, HfCo₂, FeGe, FeSi and Cr₃Si lay about 0.1 to 0.2 eV per atom above measured ones, but those of Pt's alloys with Cr or Fe (CrPt₃, FePt, FePt₃ and Fe₃Pt) lay about as far below."], "caution": "Some of these results are doubtful; see the notes after them.", "structure": {"cell": {"a": 2.831}, "sites": [["Fe", "1a", 0, 0, 0], [{"Si": 0.5, "Ti": 0.5}, "1b", 0.5, 0.5, 0.5]], "relaxed_in": "r²SCAN", "starting_structure": "one between the relaxed FeSi and TiFe, both begun in the structure of FeSi, which is a calculated one from the Materials Cloud three-dimensional crystals database, as copied in the data set Massive Atomic Diversity"}, "values": {"band_gap_eV": 1.03, "mixing_energy_meV_per_atom": -124.3, "interaction_parameter_eV_per_shared_site": -0.994, "formation_energy_eV_per_atom": -0.373, "density_g_per_cm3": 6.87, "volume_Å3_per_atom": 11.34, "volume_above_vegards_law_percent": -0.2, "mean_nearest_neighbour_distances_Å": {"Fe–Si": 2.43, "Fe–Ti": 2.47}}, "measured": ["Measured on Fe2TiSi (full Heusler L2_1, Fm-3m): band gap 0.4 eV (film, 300 K, optical absorption)."], "ground_state": {"method": "r²SCAN", "program": "dft", "energy_above_hull_meV_per_atom": 152}, "notes_on_the_results": {"notes": ["Those differ slightly, which adds to the error of any difference between the runs, and can by itself fail a check.", "Among measured and predicted phases the hull is of Fe2TiSi (Fm-3m), and lies 276 meV per atom below the end members in this structure, from which the mixing energy is taken.", "The structure is the supercell's average, in FeSi's symmetry, and the atoms lie up to 0.11 Å from its sites. A learned potential took the relaxation's first steps, and DFT finished it.", "The formation energy is relative to ferromagnetic bcc Fe, diamond Si and ω-Ti (lower in r²SCAN than its usual form).", "The crystal lies 152 meV per atom above another structure of this formula, one from the Materials Project in space group Fm-3m. That structure has a formation energy of −0.525 eV per atom and 11.3 Å³ per atom, and is listed with 4 atoms in its primitive cell. On its own mesh of k-points, that structure's gap is 0.8 eV in r²SCAN (a full calculation, which looks between those k-points, may find it up to 1 eV narrower, or closed)."]}, "run_times": {"this_property": ["r²SCAN single point, 17 runs: from 2 s (2 atoms, 2,662 k-points, light settings) to 11 s (4 atoms, 1,728 k-points, spin-polarised, light settings) on 4 vCPUs (AMD EPYC), summing to 82 s.", "r²SCAN relaxation, 4 runs: from 4 s (2 atoms, 4,394 k-points, 6 steps) to 9 s (4 atoms, 9×9×9 k-mesh, spin-polarised, 7 steps) on 4 vCPUs (AMD EPYC), summing to 29 s.", "r²SCAN single point with band energies, 4 runs (2 atoms, 2,000 k-points): from 2 s (bands at 9 k-points) to 6 s (bands at 338 k-points) on 4 vCPUs (AMD EPYC), summing to 17 s.", "The learned potential PET-OMat, first guess at the structure, which DFT may not use (2 atoms): 10 s on 4 vCPUs (AMD EPYC).", "r²SCAN single point, 15 runs: from 3 s (2 atoms, 2,000 k-points, light settings) to 22 s (8 atoms, 500 k-points, spin-polarised, light settings) on 4 vCPUs (Intel Xeon), summing to 2.4 min.", "r²SCAN single point (60 atoms, 150 k-points): 4.1 min on 16 vCPUs (Intel Xeon).", "r²SCAN relaxation, 11 runs (2 atoms): from 4 s (1,372 k-points, 2 steps) to 28 s (8,788 k-points, spin-polarised, 8 steps) on 4 vCPUs (Intel Xeon), summing to 2.6 min.", "r²SCAN relaxation (60 atoms, 60 k-points, 5 steps): 3.3 min on 16 vCPUs (Intel Xeon).", "r²SCAN single point, 4 runs (2 atoms, spin-polarised): from 4 s (256 k-points) to 6 s (2,048 k-points, light settings) on 4 vCPUs (Intel Xeon), summing to 20 s.", "r²SCAN single point with band energies (2 atoms, 13×13×13 k-mesh, bands at 288 k-points): 5 s on 4 vCPUs (Intel Xeon).", "r²SCAN single point with band energies, 2 runs (60 atoms, 36 k-points): 4.7 min (bands at 125 k-points) and 5.5 min (bands at 74 k-points) on 16 vCPUs (Intel Xeon).", "The learned potential PET-MAD, relaxations of the shaken end members, with the choice of their supercell (60 atoms): 31 s on 4 vCPUs (AMD EPYC).", "icet and the learned potential PET-MAD, search for a special quasirandom structure, and its relaxation to start DFT from (60 atoms): 27 s on 4 vCPUs (AMD EPYC).", "HSE06 single point with band energies (60 atoms, 12 k-points, bands at 6 k-points): 3.8 min on 32 vCPUs (Intel Xeon).", "Together these used 7.3 vCPU-hours.", "Its runs, timed or not, include those on its pure end members."]}}